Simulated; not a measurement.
{"formula": "RbSn2Cl5", "space_group": "I4/mcm", "property": "electric field gradients and quadrupole couplings", "method": {"name": "r²SCAN+rVV10", "program": "dft", "known_error": "In our tests on 74 crystals, 83 quadrupole couplings of various elements lay typically 10% from the measured ones, and within 25% four times in five, though small ones can be far off."}, "notes": ["The gradients are for atoms at rest. Vzz is the tensor's principal value of largest size. A coupling is the size of eQVzz/h, for the isotope's tabulated quadrupole moment Q (Stone, IAEA, INDC(NDS)-0833, 2021). A site's number counts its element's sites in the structure's order.", "Spin–orbit coupling is left out, which can move the gradients at and beside Sn. In our tests it moved some heavy elements' by next to nothing, and Bi's in Bi₂Se₃ by over half.", "The remaining notes are on the crystal's structure and ground state.", "The gap of a halide in r²SCAN+rVV10 is typically 25 to 35% too narrow, by our tests."], "values": {"sites": {"Rb": {"Vzz_1e21_V_per_m2": 0.83, "asymmetry": 0.0, "isotope": "87Rb", "quadrupole_coupling_size_MHz": 2.67, "highest_NQR_line_MHz": 1.34}, "Sn": {"Vzz_1e21_V_per_m2": 14.3, "asymmetry": 0.76}, "Cl1": {"Vzz_1e21_V_per_m2": -8.97, "asymmetry": 0.0, "Vzz_axis": "along c", "isotope": "35Cl", "quadrupole_coupling_size_MHz": 17.7, "highest_NQR_line_MHz": 8.86}, "Cl2": {"Vzz_1e21_V_per_m2": 8.25, "asymmetry": 0.05, "Vzz_axis": "towards a neighbouring Sn", "isotope": "35Cl", "quadrupole_coupling_size_MHz": 16.3, "highest_NQR_line_MHz": 8.15}}}, "structure": {"cell": {"a": 7.99, "c": 14.056}, "sites": [["Rb", "4a", 0, 0, 0.25], ["Sn", "8h", 0.1751, 0.6751, 0], ["Cl", "4c", 0, 0, 0], ["Cl", "16l", 0.1669, 0.6669, 0.3665]], "relaxed_in": "r²SCAN+rVV10", "starting_structure": "a calculated one from the Materials Cloud three-dimensional crystals database, as copied in the data set Massive Atomic Diversity"}, "ground_state": {"method": "r²SCAN+rVV10", "program": "dft", "energy_above_hull_meV_per_atom": 0, "magnetic_order": "none"}, "notes_on_the_results": {"notes": ["By Löwdin's projections, Cl1's p orbital along the axis of Vzz holds 1.95 electrons, and the two across it 1.76 each on average; Cl2's p orbital along the axis of Vzz holds 1.72 electrons, and the two across it 1.89 each on average. These counts move charge from anions to cations, so they compare only between sites with like neighbours, and to about 0.03 electron. In our tests an imbalance of under 0.2 electron followed the gradient poorly."]}, "run_times": {"this_property": ["r²SCAN+rVV10 single point with electric field gradients (16 atoms, 5×5×5 k-mesh): 28 s on 4 vCPUs (AMD EPYC).", "r²SCAN+rVV10 single point (16 atoms, 5×5×5 k-mesh): 37 s on 4 vCPUs (AMD EPYC).", "Together these used 4.3 vCPU-minutes."]}}